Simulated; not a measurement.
{"formula": "Sr2Ga2F10·H2O", "space_group": "Cmce", "property": "refractive index and optical absorption", "method": {"name": "r²SCAN by independent particles, moved to HSE06's gap, without excitons, local fields, phonons or spin–orbit coupling", "program": "dft", "known_error": "In our tests on 54 crystals with direct gaps over 1.2 eV, it missed the refractive index measured below the gap by 3% on average, while Abbe numbers were about a quarter too high, and absorption near the edge was often only half the measured."}, "notes": ["The onsets share the error of HSE06's gap. In our tests on 19 crystals other than halides to which it gave over 6 eV, HSE06 missed the measured gap, mostly an edge of absorption, by 0.65 eV on average, and was usually too narrow.", "The remaining notes are on the crystal's structure and ground state.", "The gap of a halide in r²SCAN is typically 25 to 35% too narrow, by our tests."], "values": {"refractive_index_at_long_wavelengths": 1.47, "electronic_permittivity": 2.15, "refractive_index_at_589_nm": 1.47, "refractive_index_at_589_nm_by_polarisation": {"along a": 1.48, "along b": 1.47, "along c": 1.46}, "birefringence_at_long_wavelengths": 0.019, "birefringence_at_589_nm": 0.019, "abbe_number": 110, "onset_of_direct_absorption_at_1_per_μm_eV": 8.52, "onset_above_band_gap_eV": 0.38, "onset_of_direct_absorption_at_10_per_μm_eV": 9.16, "direct_absorption_at_589_nm_per_μm": 0, "efficiency_of_an_ideal_solar_cell_0.5_μm_thick_by_direct_absorption_percent": 0.0}, "structure": {"cell": {"a": 7.782, "b": 19.568, "c": 10.713}, "sites": [["Sr", "8e", 0.25, 0.22, 0.25], ["Sr", "8f", 0, 0.1186, 0.5468], ["Ga", "8e", 0.25, 0.0341, 0.25], ["Ga", "8f", 0, 0.182, 0.9356], ["O", "8f", 0, 0.0843, 0.9545], ["H", "16g", 0.1031, 0.0608, 0.9229], ["F", "8f", 0, 0.0295, 0.2134], ["F", "8f", 0, 0.1797, 0.7546], ["F", "8f", 0, 0.1995, 0.1084], ["F", "8f", 0, 0.2198, 0.4003], ["F", "16g", 0.2024, 0.1038, 0.3643], ["F", "16g", 0.2131, 0.0332, 0.6277], ["F", "16g", 0.2385, 0.1876, 0.9229]], "relaxed_in": "r²SCAN", "starting_structure": "a measured one from the Crystallography Open Database"}, "ground_state": {"method": "r²SCAN", "program": "dft", "energy_above_hull_meV_per_atom": 0, "magnetic_order": "none"}, "notes_on_the_results": {"notes": ["Every transition is moved up by 1.40 eV, which makes the least direct gap 8.14 eV, as in HSE06. That is also its band gap.", "The transition across r²SCAN's least direct gap, at Γ, is weak: its Kane energy 2|p|²/m is 0.42 eV, as a mean over polarisations (0.00 along a, 0.00 along b and 1.3 along c). The first transition at that point whose mean Kane energy is 1 eV or more lies 0.64 eV higher.", "Direct absorption that is under 1 per μm, but can still matter in a thick piece, begins at the least direct gap of 8.14 eV.", "Some polarisation reaches 1 per μm at 8.22 eV, and at 8.78 eV all of them do, a spread of 0.56 eV. By axis, it is first reached at 8.78 eV along a, 8.77 eV along b and 8.22 eV along c.", "Up to 15 eV, the mean ε₂, smoothed by 0.1 eV, has a peak of 2.6 at 13.4 eV."]}, "run_times": {"this_property": ["HSE06 single point with band energies (68 atoms, 6 k-points, bands at 4 k-points): 31 s on 32 vCPUs (AMD EPYC).", "r²SCAN single point with independent-particle optics (68 atoms, 24 k-points, 12-point k-mesh for the optics, 496 bands, k·p interpolation between the k-points): 2.2 min on 16 vCPUs (AMD EPYC).", "r²SCAN single point with independent-particle optics (68 atoms, 24 k-points, 1 k-point for the optics, 179 empty bands): 46 s on 16 vCPUs (AMD EPYC).", "Together these used 64 vCPU-minutes."]}}